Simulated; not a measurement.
{"formula": "MnTa2O6", "space_group": "Pbcn", "property": "Bader charges", "method": {"name": "r²SCAN+U (U = 1.7 eV on Mn), with Bader's analysis of the density", "program": "our DFT code", "known_error": "In our tests on over 100 crystals, our DFT code's and VASP's mean charges of an element differed by 0.01 e in the median, and by about 0.3 e at most, in perchlorates, where our DFT code's match a calculation with all the electrons."}, "notes": ["A Bader charge is not an oxidation state: in a salt it's usually smaller, and in an alloy it also counts how the atoms share the space.", "Our own script averages the atoms' charges, and gives any maximum of the density on a bond between two like atoms of a non-metal or metalloid to those atoms.", "The values leave out spin–orbit coupling.", "The remaining notes are on the crystal's structure and ground state.", "A crystal with this formula and space group has been made, but this one began from another, predicted structure, and needn't have the same arrangement of atoms.", "In our tests on oxides of divalent Mn or Ni, the gap in r²SCAN with a U was mostly too narrow, by up to 1.8 eV.", "r²SCAN+U can choose the wrong magnetic order, or give one to a crystal that really has none."], "structure": {"cell": {"a": 4.737, "b": 17.238, "c": 5.145}, "sites": [["Mn", "4c", 0, 0.1064, 0.25], ["Ta", "4c", 0, 0.4456, 0.25], ["Ta", "4c", 0, 0.7808, 0.25], ["O", "8d", 0.217, 0.4658, 0.5678], ["O", "8d", 0.2331, 0.1292, 0.6104], ["O", "8d", 0.2376, 0.2123, 0.0725]], "relaxed_in": "r²SCAN+U (U = 1.7 eV on Mn)", "starting_structure": "a calculated one from the Materials Project"}, "values": {"mean_charges_e": {"Mn": 1.6, "Ta": 3.05, "O": -1.28}, "mean_basin_volumes_Å3": {"Mn": 9.8, "Ta": 9.1, "O": 12.8}}, "ground_state": {"method": "r²SCAN+U", "program": "our DFT code", "energy_above_hull_meV_per_atom": 8, "magnetic_order": "antiferromagnetic"}, "notes_on_the_results": {"notes": ["The remaining notes are on the crystal's structure and ground state.", "The crystal lies 8 meV per atom above another structure of this formula, a measured one (COD 8103683) in space group Pbcn too but with its atoms arranged differently."]}, "run_times": {"this_property": ["Our DFT code, r²SCAN+U single point with Bader charges (36 atoms, 96 k-points, spin-polarised): 80 s on 16 vCPUs (Intel Xeon)."]}}